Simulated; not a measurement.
{"material": "amorphous Ge₂₆Se₄₀Te₃₄", "family": "selector and phase-change alloys", "design": {"base": "Te", "second": "Se", "second_percent": 40, "third": "Ge", "third_percent": 26, "fourth": null, "fourth_percent": 0}, "nominal_atomic_percent": {"Ge": 26.0, "Se": 40.0, "Te": 34.0}, "method": "One cell of this glass, which learned potentials quenched from the melt and DFT then relaxed. One cell's values scatter about the glass's. The melts were cooled under a load, which was chosen to bring six trial glasses near their measured densities. So fast a quench leaves more disorder than a real glass has, and the composition may really crystallise or unmix. The cells were relaxed in r²SCAN+rVV10 at one k-point, without spin, first by VASP and then more tightly by our DFT code, which moved this cell's atoms by up to 0.56 Å. The density, the neighbours, the spectrum and HSE06's levels are our DFT code's, of the cells as it left them. The moduli, the formation energy and any dielectric constant are VASP's, of the cells as VASP had left them. A cell counts as relaxed if no force is over 0.15 eV/Å. A learned potential proposes how the ions follow a strain or a field, and directions in which it slides are pinned. That can leave one cell's modulus a fifth too high. The moduli are Voigt's averages, an upper bound. Neighbours are counted within 0.4 Å of the sum of their covalent radii but not across four-membered rings, and their means are over the atoms. The mean bond length averages each kind of bond's median. The formation energy is from the elements' crystals and molecules, whose runs had their own cutoff and k-meshes, with no correction. The electrons' responses are plain r²SCAN's. The spectrum is our DFT code's, of independent electrons on a 2×2×2 mesh, with the empty bands raised by HSE06's shift. Tauc's line is fitted where α is 100,000 to 400,000 per cm. The index is at 1550 nm, from that spectrum alone. The index leaves out the defects' absorption, below the Tauc gap or under 0.25 eV in r²SCAN. From that cut up to the foot of the range of Tauc's fit, or to 0.2 eV above the cut if that is higher, ε₂ is capped by a curve of Tauc's form, (1 − cut/E)², which is scaled to meet the spectrum there, so that ε₂ falls to zero with no step. That shape is a choice. The cut, and the share of ε₂ that the cap keeps, are the whole glass's. A nearly gapless cell's index can be a fifth from the others'. In plain r²SCAN this cell's gap is 0.45 eV at Γ, but 0.34 eV on the spectrum's mesh, so a gap at Γ overstates its band gap.", "check_against_measurements": {"summary": "Against measurements on chalcogenide films and glasses, this method's mean error, and its root-mean-square error in a change, were: density 3% low and 4% (32 cases, and 1 with no value); Young's modulus 14% low and 20% (32 cases); index 7% high and 11% (18 cases); dielectric constant κ 4% high and 24% (8 cases, and 2 with no value); Tauc gap 22% low and 29% (27 cases). Over amorphous materials of all sorts, they were 1% high and 2% for 50 bond lengths, and 1% high and 13% for 53 coordination numbers. Between like materials the Tauc gap did no better than predicting no change. There were too few cases to judge dielectric constant κ. No formation energy or thermal conductivity was compared. The check didn't have the cap on the spectrum, or our DFT code's relaxation, spectra and levels, so the errors with those are untested.", "properties": {"density": {"bar": "met", "least_change_taken_as_resolved": "10%"}, "Young's modulus": {"bar": "missed, with an error in a change of 20%, against a bar of 13% and 44% for predicting no change", "least_change_taken_as_resolved": "22%"}, "refractive index": {"bar": "missed, with an error in a change of 11%, against a bar of 3.5% and 22% for predicting no change", "least_change_taken_as_resolved": "13%"}, "mean bond length": {"bar": "missed, with an error in a change of 2.7% among films, against a bar of 2% and 22% for predicting no change", "least_change_taken_as_resolved": "4%"}, "mean coordination number": {"bar": "missed, with an error in a change of 13% (15% among films), against a bar of 10% and 69% for predicting no change", "least_change_taken_as_resolved": "17%"}}, "failed": {"Tauc gap, between like materials": "an error in a change of 29%, against a bar of 9% and 24% for predicting no change"}}, "atoms_in_the_cell": {"Ge": 26, "Se": 40, "Te": 34}, "density_g_per_cm3": 4.737, "youngs_modulus_gpa": null, "mean_coordination": 2.52, "mean_bond_length_angstrom": 2.498, "formation_energy_ev_per_atom": -0.088, "refractive_index": 3.079, "tauc_gap_ev": 1.077, "bulk_modulus_gpa": null, "shear_modulus_gpa": null, "hse06_gap_between_levels_at_gamma_ev": 0.756, "failures": ["It gave no response to a field. As VASP had left it, its gap in r²SCAN is under 0.25 eV, which is too narrow for a finite field."], "structure_from_the_learned_potential": {"cubic_cell_side_angstrom": 14.709, "positions_angstrom": {"Ge": [[3.442, 6.852, 11.794], [7.647, 0.895, 5.032], [3.745, 0.013, 9.413], [9.448, 4.7, 0.273], [10.463, 14.279, 8.771], [1.547, 1.189, 2.971], [7.221, 11.191, 14.217], [6.417, 5.902, 13.488], [13.284, 11.01, 13.213], [0.611, 12.799, 4.028], [10.834, 11.163, 12.761], [5.161, 12.76, 11.97], [3.544, 9.933, 13.596], [14.298, 3.14, 10.664], [11.468, 3.061, 9.449], [2.723, 1.915, 11.513], [13.112, 5.063, 14.106], [12.85, 12.771, 1.054], [5.147, 14.28, 6.24], [4.771, 10.447, 4.323], [8.925, 4.359, 11.535], [6.593, 7.103, 10.08], [0.874, 2.868, 14.456], [10.691, 11.0, 9.207], [6.882, 8.761, 6.573], [0.293, 8.196, 12.974]], "Se": [[8.292, 6.835, 6.376], [3.667, 9.154, 11.375], [3.049, 2.15, 13.845], [7.156, 0.381, 7.308], [4.564, 5.817, 9.966], [4.931, 1.721, 10.605], [10.181, 5.735, 12.978], [14.031, 2.117, 12.768], [1.699, 8.956, 0.037], [7.473, 5.91, 0.925], [12.96, 7.547, 13.938], [8.879, 12.382, 8.576], [8.928, 2.389, 0.132], [13.231, 13.667, 3.188], [6.724, 13.362, 0.43], [5.597, 0.246, 4.026], [4.885, 8.285, 5.341], [1.835, 3.622, 10.088], [14.527, 1.437, 1.328], [7.133, 7.794, 12.28], [6.839, 3.793, 12.498], [14.485, 9.951, 11.48], [2.414, 13.711, 2.813], [12.793, 4.936, 10.248], [3.465, 0.92, 7.26], [9.98, 2.288, 11.156], [0.704, 5.078, 0.467], [10.099, 9.691, 11.085], [4.876, 12.672, 9.594], [6.931, 11.217, 11.886], [3.053, 10.294, 2.673], [12.273, 12.719, 9.599], [3.319, 2.575, 2.466], [1.122, 6.355, 11.717], [4.101, 6.0, 13.917], [0.432, 1.556, 5.073], [6.514, 9.17, 8.903], [1.738, 14.62, 10.68], [13.258, 1.496, 9.283], [3.221, 12.249, 13.27]], "Te": [[5.533, 9.446, 0.531], [8.446, 7.024, 3.817], [1.78, 8.938, 7.629], [1.965, 4.799, 3.543], [11.976, 2.348, 5.647], [10.32, 13.713, 0.685], [0.955, 10.237, 4.166], [9.54, 10.147, 0.105], [5.968, 4.532, 3.96], [11.03, 7.873, 3.454], [8.062, 10.997, 5.838], [7.06, 10.926, 3.244], [12.806, 10.785, 6.034], [14.286, 13.327, 13.71], [0.452, 13.924, 6.377], [11.557, 4.806, 1.785], [10.294, 13.709, 12.638], [11.338, 9.077, 7.582], [6.176, 0.155, 13.073], [10.053, 3.471, 7.279], [5.193, 4.983, 6.548], [9.399, 13.843, 4.257], [8.402, 3.298, 4.278], [11.484, 14.339, 6.051], [2.556, 4.177, 6.151], [11.066, 10.611, 3.622], [0.203, 11.177, 8.173], [13.378, 6.06, 6.29], [11.221, 1.819, 1.217], [8.66, 5.692, 9.301], [4.118, 11.89, 6.396], [0.04, 6.978, 4.175], [0.22, 6.934, 8.546], [12.98, 10.176, 1.021]]}}, "structure_relaxed_by_dft": {"cubic_cell_side_angstrom": 14.873, "positions_angstrom": {"Ge": [[3.437, 7.033, 11.895], [7.793, 0.854, 5.137], [3.705, 0.062, 9.594], [9.536, 4.82, 0.104], [10.738, 14.393, 9.069], [1.606, 1.115, 2.913], [7.268, 11.392, 14.311], [6.472, 6.032, 13.54], [13.277, 11.293, 13.374], [0.645, 12.85, 3.899], [10.838, 11.393, 12.905], [5.098, 12.945, 12.176], [3.58, 10.08, 13.774], [14.421, 3.22, 10.884], [11.593, 3.046, 9.63], [2.64, 1.983, 11.737], [13.288, 5.204, 14.223], [12.943, 13.023, 1.101], [5.325, 14.43, 6.447], [4.925, 10.587, 4.395], [8.944, 4.411, 11.538], [6.626, 7.148, 10.118], [0.8, 2.877, 14.706], [10.787, 11.149, 9.338], [7.12, 8.706, 6.567], [0.297, 8.38, 13.199]], "Se": [[8.526, 6.826, 6.263], [3.683, 9.34, 11.53], [2.976, 2.152, 14.096], [7.321, 0.475, 7.434], [4.507, 6.001, 10.027], [4.858, 1.77, 10.802], [10.248, 5.803, 12.932], [14.146, 2.182, 12.977], [1.809, 9.012, 0.068], [7.559, 6.014, 0.798], [13.201, 7.711, 14.303], [9.072, 12.624, 8.659], [9.009, 2.504, 0.095], [13.371, 13.755, 3.291], [6.633, 13.5, 0.4], [5.714, 0.189, 4.196], [5.069, 8.401, 5.375], [1.782, 3.72, 10.311], [14.624, 1.417, 1.403], [7.172, 7.907, 12.294], [6.873, 3.911, 12.566], [14.562, 10.15, 11.748], [2.412, 13.781, 2.64], [12.855, 4.954, 10.42], [3.563, 0.862, 7.382], [9.968, 2.31, 11.224], [0.609, 5.089, 0.55], [10.094, 9.906, 11.237], [4.792, 12.873, 9.8], [6.904, 11.432, 11.997], [3.195, 10.378, 2.754], [12.473, 12.727, 9.814], [3.301, 2.542, 2.335], [1.096, 6.565, 11.878], [4.157, 6.122, 13.983], [0.612, 1.397, 5.115], [6.803, 9.208, 8.899], [1.67, 14.859, 10.807], [13.391, 1.49, 9.588], [3.177, 12.388, 13.475]], "Te": [[5.654, 9.594, 0.47], [8.551, 7.033, 3.693], [1.777, 8.649, 7.577], [1.805, 4.79, 3.666], [12.523, 2.525, 5.917], [10.402, 13.988, 0.753], [1.005, 10.292, 4.08], [9.573, 10.366, 0.072], [6.1, 4.378, 4.05], [11.082, 8.062, 3.47], [8.451, 10.965, 5.684], [7.148, 11.087, 3.186], [13.128, 10.886, 6.268], [14.337, 13.609, 13.911], [0.726, 13.91, 6.272], [11.62, 4.991, 1.631], [10.248, 13.943, 12.86], [11.382, 9.254, 7.644], [6.106, 0.188, 13.249], [10.342, 3.385, 7.388], [5.257, 5.107, 6.565], [9.787, 14.135, 4.437], [8.529, 3.188, 4.278], [11.78, 14.666, 6.269], [2.725, 4.078, 6.157], [10.763, 10.775, 3.802], [0.359, 10.984, 8.124], [13.318, 5.989, 6.328], [11.316, 1.928, 1.155], [8.508, 5.568, 9.25], [4.796, 11.858, 6.672], [14.809, 6.928, 4.289], [0.111, 6.787, 8.566], [13.145, 10.438, 1.006]]}}, "structure_as_vasp_had_left_it": {"cubic_cell_side_angstrom": 14.877, "positions_angstrom": {"Ge": [[3.458, 7.0, 11.9], [7.717, 0.688, 5.07], [3.738, 0.043, 9.553], [9.567, 4.808, 0.089], [10.68, 14.331, 9.173], [1.535, 1.132, 2.955], [7.241, 11.385, 14.375], [6.489, 5.997, 13.548], [13.318, 11.299, 13.38], [0.579, 12.908, 3.988], [10.859, 11.392, 12.958], [5.095, 12.929, 12.161], [3.579, 10.058, 13.781], [14.443, 3.258, 10.815], [11.641, 3.164, 9.524], [2.674, 1.96, 11.688], [13.304, 5.219, 14.183], [12.935, 13.017, 1.109], [5.157, 14.359, 6.345], [4.773, 10.507, 4.434], [9.004, 4.443, 11.527], [6.624, 7.169, 10.144], [0.794, 2.883, 14.634], [10.844, 11.07, 9.428], [6.983, 8.75, 6.589], [0.305, 8.389, 13.155]], "Se": [[8.464, 6.898, 6.272], [3.684, 9.312, 11.535], [2.975, 2.142, 14.032], [7.221, 0.226, 7.35], [4.536, 5.972, 10.028], [4.89, 1.751, 10.779], [10.271, 5.85, 12.943], [14.132, 2.204, 12.903], [1.794, 8.98, 0.051], [7.579, 5.978, 0.801], [13.193, 7.721, 14.234], [9.094, 12.501, 8.733], [9.045, 2.489, 0.03], [13.326, 13.817, 3.286], [6.569, 13.497, 0.437], [5.615, 0.137, 4.109], [4.965, 8.312, 5.391], [1.828, 3.72, 10.297], [14.63, 1.432, 1.351], [7.158, 7.905, 12.334], [6.93, 3.895, 12.536], [14.615, 10.195, 11.724], [2.372, 13.809, 2.722], [12.948, 5.05, 10.318], [3.528, 0.901, 7.365], [10.105, 2.382, 11.195], [0.641, 5.089, 0.509], [10.12, 9.849, 11.334], [4.858, 12.868, 9.766], [6.909, 11.409, 12.047], [3.046, 10.314, 2.78], [12.466, 12.735, 9.907], [3.294, 2.557, 2.434], [1.113, 6.539, 11.879], [4.169, 6.066, 13.982], [0.507, 1.509, 5.083], [6.715, 9.222, 8.931], [1.699, 14.844, 10.786], [13.428, 1.589, 9.431], [3.157, 12.364, 13.44]], "Te": [[5.618, 9.574, 0.508], [8.646, 7.035, 3.723], [1.965, 9.059, 7.716], [2.093, 4.803, 3.536], [12.262, 2.325, 5.776], [10.38, 13.989, 0.76], [0.893, 10.328, 4.205], [9.588, 10.44, 0.179], [6.169, 4.315, 3.93], [11.276, 7.913, 3.679], [8.209, 10.975, 5.836], [7.056, 11.033, 3.311], [13.089, 10.887, 6.331], [14.33, 13.639, 13.927], [0.568, 14.019, 6.36], [11.663, 4.973, 1.596], [10.21, 13.932, 12.86], [11.59, 9.151, 7.841], [6.095, 0.163, 13.269], [10.276, 3.469, 7.332], [5.445, 4.901, 6.51], [9.671, 13.932, 4.391], [8.548, 3.024, 4.242], [11.626, 14.544, 6.273], [2.738, 4.346, 6.16], [11.101, 10.603, 3.843], [0.392, 11.311, 8.234], [13.643, 6.28, 6.334], [11.335, 1.888, 1.122], [8.588, 5.678, 9.274], [4.245, 11.913, 6.568], [0.193, 7.077, 4.208], [0.382, 7.056, 8.575], [13.161, 10.425, 1.0]]}}, "notes_on_the_results": {"why_null": "Values of youngs_modulus_gpa, bulk_modulus_gpa and shear_modulus_gpa that aren't known to be sound are left out."}, "run_times": ["melt and quench on a learned NEP in LAMMPS, and an anneal on PET-MAD-S 1.6, 6 runs (100 atoms): 997 to 1,042 s each on 4 vCPUs (AMD EPYC).", "r²SCAN+rVV10 relaxation in our DFT code, 6 runs (100 atoms): 85 to 213 s each on 8 vCPUs (AMD EPYC).", "r²SCAN optical spectrum and HSE06 levels in our DFT code, 6 runs (100 atoms): 123 to 204 s each on 16 vCPUs (AMD EPYC)."]}